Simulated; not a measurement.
{"formula": "NbSb3O8", "space_group": "Pc", "property": "lattice thermal conductivity", "of": {"temperature_K": 300}, "method": {"name": "the phonons' Boltzmann equation with three-phonon, four-phonon and isotope scattering, and wave-like tunnelling between branches, on forces from r²SCAN", "program": "The DFT code, phono3py 4.13 and FourPhonon 1.3, with our own scripts for the force constants", "known_error": "In our test of r²SCAN near 300 K on 44 crystals that are bonded in three dimensions, it lay typically 13% above single crystals' measured values and 50% above polycrystals', and one in ten was off by a factor of 2."}, "notes": ["The crystal is taken as perfectly ordered, and any mixing of its elements on one kind of site, as in a solid solution, would usually lower the conductivity, and greatly if their masses differ widely.", "The conductivity is a mean over directions, for the perfect lattice as it is at 0 K, whether or not that survives to this temperature.", "The force constants were fitted to the forces in 142 randomly displaced supercells, with Born charges found by perturbation theory with r²SCAN.", "The strongest bonds set the cubic forces' share, which says little of a loosely held atom.", "The carriers' medians are weighted by the heat that each mode carries, and that of the free path needn't be the product of the other two. These medians follow whichever modes still carry the heat, so more scattering can raise them.", "Branches are counted from the lowest at each wavevector.", "The phonons' mesh has 243 wavevectors, and a listed mode's share of the heat is that of all its equivalent wavevectors together. The modes nearest Γ also stand for the longer waves that the mesh misses, so their shares, and those of the lowest frequencies, depend on the mesh.", "Tunnelling between branches is in the conductivity, and is left out of the shares of the heat and of the medians.", "An element's sites are numbered in the order in which the structure lists them.", "Wavevectors q are in the reciprocal axes of the conventional cell.", "The values leave out spin–orbit coupling.", "The remaining notes are on the crystal's structure and ground state.", "The gap in r²SCAN is typically 20 to 30% too narrow, by our tests."], "caution": "The crystal's structure or ground state is in some doubt; see the notes after the results.", "values": {"conductivity_W_per_m_K": 2.8, "conductivity_by_axis_W_per_m_K": {"a": 2.2, "b": 3.4, "c": 2.7}, "principal_conductivities_W_per_m_K": [2.2, 2.9, 3.4], "isotopically_pure_conductivity_W_per_m_K": 2.8, "conductivity_in_100_nm_grains_W_per_m_K": 2.3, "conductivity_by_axis_within_one_100_nm_grain_W_per_m_K": {"a": 1.8, "b": 2.7, "c": 2.3}, "frequency_below_which_heat_is_carried_in_100_nm_grains_cm-1": {"50%": 71, "90%": 277}, "percent_of_heat_by_the_lowest_three_branches_in_100_nm_grains": 47, "lattice_thermal_diffusivity_mm2_per_s": 1.2, "isochoric_heat_capacity_MJ_per_m3_K": 2.39, "heat_carriers": {"median_free_path_nm": 15, "median_speed_km_per_s": 2.5, "median_lifetime_ps": 6.6, "percent_of_heat_capacity_that_carries_half_the_heat": 0.83}, "frequency_below_which_heat_is_carried_cm-1": {"50%": 55, "90%": 236}, "percent_of_heat_by_frequency_cm-1": {"0 to 50": 45, "50 to 100": 24, "100 to 150": 13, "150 to 200": 6, "200 to 250": 3, "250 to 300": 3, "300 to 350": 1, "350 to 400": 1, "over 400": 4}, "percent_of_heat_by_branch": {"1": 19, "2": 27, "3": 12, "4": 3, "5": 3, "6": 2, "7 to 72": 34}, "modes_that_carry_the_most_heat": [{"branch": 3, "at": "q = (0, 1/9, 0)", "equivalent_wavevectors": 2, "frequency_cm-1": 37, "speed_km_per_s": 5.3, "lifetime_ps": 25, "percent_of_heat": 4.6}, {"branch": 2, "at": "q = (0, 1/9, 1/3)", "equivalent_wavevectors": 4, "frequency_cm-1": 42, "speed_km_per_s": 3.4, "lifetime_ps": 20, "percent_of_heat": 3.7}, {"branch": 2, "at": "q = (0, 1/9, 0)", "equivalent_wavevectors": 2, "frequency_cm-1": 27, "speed_km_per_s": 3.8, "lifetime_ps": 36, "percent_of_heat": 3.5}, {"branch": 2, "at": "q = (1/9, 0, 0)", "equivalent_wavevectors": 2, "frequency_cm-1": 32, "speed_km_per_s": 3.5, "lifetime_ps": 28, "percent_of_heat": 2.9}, {"branch": 2, "at": "q = (1/9, 0, −1/3)", "equivalent_wavevectors": 2, "frequency_cm-1": 34, "speed_km_per_s": 3.2, "lifetime_ps": 26, "percent_of_heat": 2.6}, {"branch": 2, "at": "q = (1/9, 1/9, 0)", "equivalent_wavevectors": 4, "frequency_cm-1": 31, "speed_km_per_s": 3.1, "lifetime_ps": 17, "percent_of_heat": 2.2}, {"branch": 2, "at": "q = (0, 0, 1/3)", "equivalent_wavevectors": 2, "frequency_cm-1": 29, "speed_km_per_s": 2.9, "lifetime_ps": 27, "percent_of_heat": 2.2}, {"branch": 1, "at": "q = (1/9, 1/9, −1/3)", "equivalent_wavevectors": 4, "frequency_cm-1": 33, "speed_km_per_s": 2.6, "lifetime_ps": 21, "percent_of_heat": 2.2}], "heat_capacity_weighted_anharmonic_linewidth_percent_of_frequency": 2.6, "cubic_forces_at_classical_thermal_displacements_percent_of_harmonic": 14, "four_phonon_percent_of_heat_carrying_phonons_scattering": 13, "tunnelling_percent_of_conductivity": 19}, "structure": {"cell": {"a": 4.893, "b": 5.511, "c": 12.837, "beta": 112.31}, "sites": [["Nb", "2a", 0, 0.1232, 0], ["Sb", "2a", 0.2885, 0.2167, 0.7496], ["Sb", "2a", 0.5149, 0.3792, 0.5067], ["Sb", "2a", 0.7061, 0.2745, 0.2558], ["O", "2a", 0.1741, 0.3951, 0.9601], ["O", "2a", 0.2442, 0.1072, 0.4571], ["O", "2a", 0.3276, 0.0998, 0.1641], ["O", "2a", 0.4995, 0.3991, 0.6649], ["O", "2a", 0.5128, 0.4291, 0.3523], ["O", "2a", 0.6865, 0.0697, 0.8525], ["O", "2a", 0.7651, 0.3306, 0.0603], ["O", "2a", 0.8597, 0.1683, 0.5649]], "relaxed_in": "r²SCAN", "starting_structure": "a calculated one from the Materials Project"}, "ground_state": {"method": "r²SCAN", "program": "dft", "energy_above_hull_meV_per_atom": 3, "magnetic_order": "none"}, "notes_on_the_results": {"notes": ["The direction of the lowest principal value lies 6° from a.", "The conductivity would be 14% higher without four-phonon scattering, and unchanged in the relaxation-time approximation.", "Our own correction for the longest sound waves, which phono3py's mesh samples poorly, gives 13% of the conductivity.", "The grains' walls are taken to scatter every phonon. The conductivity in grains includes 0.54 W/(m K) of tunnelling, which was calculated again with the walls' scattering added to the modes' widths. The values by axis within one grain include tunnelling.", "Tunnelling isn't calculated again for the mean values without four-phonon scattering and with one isotope of each element, but is held at 0.54 W/(m K).", "By the fitted force constants, the lowest optical mode at Γ is 51 cm⁻¹, with 70% of its kinetic energy on Sb (27% on Sb1 and 25% on Sb3), 16% on O and 14% on Nb; and the lowest mode of the waves that double the cell, at q = (0, 0, 1/2), is 35 cm⁻¹, with 65% of its kinetic energy on Sb (24% on Sb1 and 22% on Sb3), 19% on O and 16% on Nb. Under 40 cm⁻¹ the fit can be off by tens of cm⁻¹, and can hide a weak instability. A mode can be low because its atoms are heavy, so these shares needn't show which atom is held most loosely.", "A separate calculation of its harmonic spectrum, by frozen waves, found no imaginary mode at its own wavevectors.", "The remaining notes are on the crystal's structure and ground state.", "Learned potentials relaxed some other structures of this formula and put them higher, and DFT didn't calculate them, so one may still be lower."]}, "run_times": {"this_property": ["Drawing of randomly displaced supercells: 4 s on 4 vCPUs (Intel Xeon).", "r²SCAN single point, 136 runs: from 5 s (96 atoms, 2 k-points) to 57 s (120 atoms, 2×2×2 k-mesh) on 16 vCPUs, summing to 31 min.", "r²SCAN single point, 10 runs (72 atoms, 3 k-points): 30 to 38 s each on 4 vCPUs (Intel Xeon), summing to 5.5 min.", "r²SCAN DFPT permittivity and Born charges with their ground state (24 atoms, 48 k-points, further k-points of its own for the field's response): 19 s on 16 vCPUs (AMD EPYC).", "phono3py and FourPhonon, phonon Boltzmann transport with three-phonon scattering and randomly sampled four-phonon processes, after a fit of force constants to given forces (24 atoms, 243 three-phonon q-points): 24 min on 16 vCPUs (AMD EPYC).", "Together these used 15 vCPU-hours."]}}